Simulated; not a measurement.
{"material": "amorphous Al₅₂B₃₉Si₉ oxynitride with 43% N", "family": "silicate glasses and oxynitrides", "design": {"base": "Al", "second": "B", "second_percent": 39, "third": "Si", "third_percent": 9, "fourth": null, "fourth_percent": 0, "nitrogen": 43}, "nominal_atomic_percent": {"Al": 22.89, "B": 17.17, "N": 24.07, "O": 31.91, "Si": 3.96}, "method": "One cell of this glass, which learned potentials quenched from the melt and DFT then relaxed. One cell's values scatter about the glass's. Springs kept the hot anions from pairing. So fast a quench leaves more disorder than a real glass has, and the composition may really crystallise or unmix. VASP then calculated the cells in r²SCAN+rVV10 at one k-point, without spin. A cell counts as relaxed if no force is over 0.15 eV/Å. A learned potential proposes how the ions follow a strain or a field, and directions in which it slides are pinned. That can leave one cell's modulus a fifth too high. The moduli are Voigt's averages, an upper bound. Neighbours are counted within 1.32 times the cation's usual distance to its three nearest anions, and their means are over the cations. The mean bond length averages each kind of bond's median. The formation energy is from the elements' crystals and molecules, whose runs had their own cutoff and k-meshes, with no correction. The electrons' responses are plain r²SCAN's. The spectrum is of independent electrons on a finer mesh, with the empty bands raised by HSE06's shift. Tauc's line is fitted where α is 30,000 to 200,000 per cm, and no gap is given where it ends well below the cells' lowest transitions. The index is at 633 nm, from ε∞ in a finite field, with that spectrum's dispersion.", "check_against_measurements": {"summary": "Against measurements on dense films and bulk glasses of oxides and oxynitrides, this method's mean error, and its root-mean-square error in a change, were: density 1% low and 5% (45 cases); Young's modulus 18% low and 21% (29 cases); index 1% high and 3% (34 cases); dielectric constant κ 3% low and 37% (76 cases); Tauc gap 13% low and 23% (31 cases, and 1 with no value). Over amorphous materials of all sorts, they were 1% high and 2% for 50 bond lengths, and 1% high and 13% for 53 coordination numbers. No formation energy or thermal conductivity was compared.", "properties": {"density": {"bar": "met", "least_change_taken_as_resolved": "12%"}, "Young's modulus": {"bar": "missed, with an error in a change of 21% (23% among films), against a bar of 11% and 64% for predicting no change", "least_change_taken_as_resolved": "26%"}, "refractive index": {"bar": "missed, with an error in a change of 4.1% among films, against a bar of 3.5% and 19% for predicting no change", "least_change_taken_as_resolved": "7%"}, "dielectric constant κ": {"bar": "missed, with an error in a change of 37% (45% among films), against a bar of 15% and 90% for predicting no change", "least_change_taken_as_resolved": "45%"}, "Tauc gap": {"bar": "missed, with an error in a change of 23%, against a bar of 9% and 39% for predicting no change", "least_change_taken_as_resolved": "26%"}, "mean bond length": {"bar": "missed, with an error in a change of 2.7% among films, against a bar of 2% and 22% for predicting no change", "least_change_taken_as_resolved": "4%"}, "mean coordination number": {"bar": "missed, with an error in a change of 13% (15% among films), against a bar of 10% and 69% for predicting no change", "least_change_taken_as_resolved": "17%"}}}, "caution": "Some of these results are doubtful; see the notes after them.", "atoms_in_the_cell": {"Al": 23, "B": 17, "N": 24, "O": 32, "Si": 4}, "density_g_per_cm3": 2.786, "youngs_modulus_gpa": 152.815, "mean_coordination": 3.932, "mean_bond_length_angstrom": 1.716, "formation_energy_ev_per_atom": -2.114, "static_dielectric_constant": 7.466, "refractive_index": 1.789, "tauc_gap_ev": 4.686, "bulk_modulus_gpa": 107.896, "shear_modulus_gpa": 60.451, "electronic_dielectric_constant": 3.129, "hse06_gap_between_levels_at_gamma_ev": 4.794, "failures": [], "structure_from_the_learned_potential": {"cubic_cell_side_angstrom": 10.184, "positions_angstrom": {"Al": [[9.962, 9.528, 9.411], [5.496, 2.018, 4.85], [5.489, 9.794, 0.075], [3.459, 5.702, 9.201], [0.355, 4.983, 10.009], [10.079, 5.088, 7.318], [6.592, 7.356, 5.928], [5.93, 4.053, 9.787], [8.295, 2.308, 3.296], [7.88, 4.229, 5.088], [7.588, 1.223, 8.635], [8.494, 7.346, 9.039], [0.83, 3.256, 4.864], [7.673, 0.201, 5.706], [5.432, 8.003, 2.938], [4.438, 2.588, 1.512], [2.942, 9.856, 1.175], [2.923, 1.123, 3.574], [1.956, 0.292, 5.792], [9.711, 8.194, 6.347], [8.776, 7.226, 1.588], [4.595, 9.389, 5.726], [9.922, 4.299, 2.529]], "B": [[1.484, 2.213, 1.225], [9.193, 1.501, 0.716], [6.991, 5.623, 7.408], [4.464, 5.563, 1.681], [3.535, 3.162, 8.71], [6.034, 8.776, 8.287], [0.36, 1.331, 2.662], [2.332, 4.536, 1.138], [3.862, 6.155, 4.117], [1.206, 2.735, 8.165], [9.411, 2.345, 6.801], [5.936, 6.816, 10.146], [10.042, 0.049, 4.47], [6.824, 2.251, 0.885], [0.725, 8.991, 2.619], [4.437, 7.72, 8.209], [5.226, 0.58, 2.259]], "N": [[2.504, 2.164, 8.515], [0.308, 9.742, 5.707], [4.587, 6.354, 2.823], [10.169, 2.506, 3.375], [0.765, 4.001, 8.504], [5.382, 7.916, 9.366], [3.734, 4.383, 7.946], [0.326, 6.514, 6.152], [1.228, 3.657, 1.17], [5.886, 1.084, 1.104], [9.435, 3.593, 6.083], [7.003, 5.512, 5.985], [4.745, 1.573, 3.245], [9.771, 8.149, 2.955], [0.817, 0.144, 3.342], [8.016, 8.469, 5.464], [5.214, 8.333, 7.143], [4.968, 5.738, 0.29], [8.576, 0.323, 4.063], [2.74, 1.576, 1.657], [0.351, 1.308, 1.191], [6.621, 9.928, 8.736], [4.694, 9.394, 1.941], [8.172, 2.079, 1.469]], "O": [[2.044, 1.914, 4.982], [8.271, 1.47, 6.96], [1.424, 9.89, 9.197], [9.517, 5.937, 8.831], [7.276, 8.043, 2.712], [0.769, 4.892, 3.881], [2.089, 4.469, 5.778], [6.67, 4.778, 8.386], [3.255, 7.134, 8.244], [3.094, 10.138, 7.113], [6.08, 3.465, 1.345], [3.777, 10.141, 9.736], [2.594, 6.704, 4.296], [8.358, 4.288, 3.393], [9.618, 5.606, 1.311], [7.264, 6.814, 0.296], [6.937, 2.532, 9.562], [2.156, 5.604, 0.254], [7.127, 2.609, 4.668], [9.344, 8.62, 8.02], [1.703, 8.753, 1.711], [5.388, 8.111, 4.69], [4.442, 2.94, 5.838], [0.385, 1.865, 7.388], [9.247, 8.278, 0.241], [3.246, 9.887, 4.669], [9.029, 0.888, 9.621], [3.561, 4.384, 1.796], [4.345, 5.421, 5.177], [7.317, 6.983, 7.746], [5.901, 0.469, 5.68], [4.343, 3.068, 9.823]], "Si": [[3.721, 4.303, 6.234], [1.387, 5.89, 5.035], [8.381, 8.752, 3.767], [2.693, 0.459, 8.604]]}}, "structure_relaxed_by_dft": {"cubic_cell_side_angstrom": 10.17, "positions_angstrom": {"Al": [[9.966, 9.536, 9.424], [5.48, 2.008, 4.843], [5.504, 9.752, 0.08], [3.448, 5.708, 9.201], [0.347, 4.979, 9.985], [10.06, 5.085, 7.302], [6.57, 7.351, 5.925], [5.918, 4.036, 9.77], [8.283, 2.311, 3.291], [7.855, 4.229, 5.079], [7.579, 1.206, 8.613], [8.491, 7.366, 9.033], [0.83, 3.253, 4.848], [7.657, 0.2, 5.698], [5.418, 7.986, 2.926], [4.426, 2.588, 1.519], [2.926, 9.831, 1.132], [2.913, 1.095, 3.552], [1.95, 0.301, 5.781], [9.7, 8.195, 6.352], [8.756, 7.216, 1.587], [4.585, 9.368, 5.713], [9.902, 4.291, 2.517]], "B": [[1.492, 2.199, 1.203], [9.194, 1.523, 0.71], [6.986, 5.638, 7.413], [4.46, 5.536, 1.695], [3.523, 3.16, 8.711], [6.044, 8.724, 8.278], [0.364, 1.319, 2.654], [2.316, 4.523, 1.146], [3.869, 6.15, 4.126], [1.198, 2.726, 8.147], [9.4, 2.34, 6.779], [5.92, 6.802, 10.143], [10.031, 0.053, 4.465], [6.823, 2.238, 0.881], [0.726, 8.97, 2.616], [4.409, 7.717, 8.191], [5.226, 0.57, 2.247]], "N": [[2.494, 2.162, 8.515], [0.297, 9.738, 5.699], [4.595, 6.32, 2.837], [10.153, 2.5, 3.357], [0.737, 3.984, 8.49], [5.358, 7.895, 9.362], [3.723, 4.381, 7.948], [0.323, 6.512, 6.136], [1.218, 3.641, 1.167], [5.92, 1.054, 1.108], [9.418, 3.588, 6.066], [6.997, 5.513, 5.995], [4.735, 1.563, 3.235], [9.752, 8.134, 2.954], [0.821, 0.139, 3.336], [8.0, 8.457, 5.463], [5.195, 8.312, 7.127], [4.957, 5.726, 0.31], [8.557, 0.326, 4.048], [2.743, 1.569, 1.643], [0.359, 1.286, 1.18], [6.644, 9.875, 8.723], [4.671, 9.367, 1.925], [8.174, 2.111, 1.456]], "O": [[2.043, 1.916, 4.952], [8.258, 1.461, 6.939], [1.46, 9.866, 9.229], [9.527, 5.965, 8.809], [7.261, 8.026, 2.713], [0.777, 4.887, 3.856], [2.082, 4.46, 5.76], [6.657, 4.807, 8.405], [3.222, 7.133, 8.237], [3.087, 10.127, 7.099], [6.067, 3.453, 1.343], [3.812, 10.147, 9.706], [2.599, 6.706, 4.298], [8.342, 4.298, 3.39], [9.6, 5.602, 1.302], [7.258, 6.817, 0.298], [6.911, 2.515, 9.528], [2.146, 5.594, 0.261], [7.107, 2.609, 4.652], [9.359, 8.63, 8.026], [1.694, 8.732, 1.691], [5.38, 8.097, 4.673], [4.433, 2.935, 5.833], [0.402, 1.853, 7.346], [9.231, 8.294, 0.26], [3.234, 9.865, 4.661], [9.026, 0.907, 9.594], [3.546, 4.358, 1.809], [4.344, 5.437, 5.211], [7.311, 7.017, 7.743], [5.886, 0.463, 5.67], [4.331, 3.06, 9.824]], "Si": [[3.712, 4.3, 6.237], [1.381, 5.89, 5.012], [8.365, 8.739, 3.766], [2.707, 0.462, 8.594]]}}, "notes_on_the_results": {"known_limit": "Over the 6 cells of amorphous Al₅₂B₃₉Si₉ oxynitride with 43% N, 8 of the 103 B atoms have only two neighbours. The learned potential's fast quench often leaves such atoms, so boron's coordination here, and the properties that depend on it, needn't be a real glass's."}, "run_times": ["melt and quench on the learned potential PET-MAD-S 1.6 (with VASP's single points, to correct its pressure), 6 runs (100 to 102 atoms): 3,435 to 3,526 s each on 4 vCPUs (Intel Xeon).", "r²SCAN+rVV10 relaxation in VASP, 6 runs (100 to 102 atoms): 202 to 524 s each on 16 vCPUs (AMD EPYC, Intel Xeon).", "r²SCAN response to a field in VASP, 4 runs (100 to 102 atoms): 673 to 1,250 s each on 16 vCPUs (AMD EPYC).", "r²SCAN+rVV10 force constants in VASP, 4 runs (100 to 102 atoms): 754 to 1,051 s each on 16 vCPUs (AMD EPYC).", "r²SCAN+rVV10 elastic constants in VASP, 6 runs (100 to 102 atoms): 733 to 951 s each on 16 vCPUs (AMD EPYC, Intel Xeon).", "HSE06 levels in VASP, 4 runs (100 to 102 atoms): 105 to 126 s each on 16 vCPUs (AMD EPYC, Intel Xeon).", "r²SCAN optical spectrum in VASP, 4 runs (100 to 102 atoms): 297 to 592 s each on 16 vCPUs (AMD EPYC, Intel Xeon)."]}